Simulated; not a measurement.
{"formula": "C14H13BrN2OS", "space_group": "P-1", "property": "effective masses", "method": {"name": "r²SCAN+rVV10 without spin–orbit coupling or phonons, as the bare bands' conductivity masses, averaged over each edge's carriers at 300 K", "program": "The DFT code and BoltzTraP2 26.3.1"}, "notes": ["A carrier's mass is the harmonic mean over directions.", "The distance to the next band is the least at one k-point, among the states within 0.1 eV of the edge.", "A density-of-states mass gives the effective density of states at 300 K, and can lie under the conductivity mass where a band isn't parabolic.", "Values are capped at 50 mₑ. A heavier mass is only rough, and the interpolation's noise can make it far too light.", "Coordinates of k are in the reciprocal axes of the conventional cell.", "The remaining notes are on the crystal's structure and ground state.", "In a crystal of molecules, the gap in r²SCAN+rVV10 was typically 35 to 45% narrower than by G₀W₀ in our tests."], "caution": "Some of these results are doubtful; see the notes after them.", "values": {"electron_mass_mₑ": 18, "electron_masses_by_direction_mₑ": {"at 5° from [111]": 8.8, "at 8° from b": 22, "at 29° from a": "over 50"}, "electron_density_of_states_mass_mₑ": 11, "effective_density_of_conduction_states_at_300_K_per_cm3": 9.6e+20, "conduction_bottom_at": "zone-boundary point k = (0.5, −0.5, 0)", "distance_to_the_next_conduction_band_eV": 0.02, "hole_mass_mₑ": 4.4, "hole_masses_by_direction_mₑ": {"at 10° from the normal to the ac plane": 2.3, "at 9° from [101]": 4.4, "at 28° from [10−1]": 37}, "hole_density_of_states_mass_mₑ": 6.0, "effective_density_of_valence_states_at_300_K_per_cm3": 3.7e+20, "valence_top_at": "near k = (0.39, −0.52, 0.61)", "distance_to_the_next_valence_band_eV": 0.03}, "structure": {"cell": {"a": 6.98, "b": 7.99, "c": 12.927, "alpha": 105.4, "beta": 91.68, "gamma": 103.27}, "sites": [["C", "2i", 0.0131, 0.3721, 0.1159], ["C", "2i", 0.0717, 0.4968, 0.2162], ["C", "2i", 0.1566, 0.3268, 0.0494], ["C", "2i", 0.2708, 0.5778, 0.2491], ["C", "2i", 0.2722, 0.8741, 0.6782], ["C", "2i", 0.2996, 1.0043, 0.3134], ["C", "2i", 0.3323, 0.7209, 0.3563], ["C", "2i", 0.3312, 0.2769, 0.5763], ["C", "2i", 0.3565, 0.4019, 0.0817], ["C", "2i", 0.3736, 0.0425, 0.6532], ["C", "2i", 0.3921, 0.1698, 0.281], ["C", "2i", 0.404, 0.8291, 0.7576], ["C", "2i", 0.4123, 0.529, 0.181], ["C", "2i", 0.4256, 0.8996, 0.3397], ["H", "2i", 0.0384, 0.4664, 0.7305], ["H", "2i", 0.1419, 0.6884, 0.9107], ["H", "2i", 0.1081, 0.1046, 0.6245], ["H", "2i", 0.1296, 0.8866, 0.7077], ["H", "2i", 0.2005, 0.7288, 0.3993], ["H", "2i", 0.2372, 0.765, 0.6028], ["H", "2i", 0.2883, 0.1834, 0.2207], ["H", "2i", 0.3354, 0.6975, 0.767], ["H", "2i", 0.4003, 0.2836, 0.3521], ["H", "2i", 0.4171, 0.9271, 0.8366], ["H", "2i", 0.4138, 0.5756, 0.4581], ["H", "2i", 0.4666, 0.3631, 0.0294], ["H", "2i", 0.4314, 0.4095, 0.7955], ["O", "2i", 0.1185, 0.9607, 0.3178], ["N", "2i", 0.2574, 0.1384, 0.6193], ["N", "2i", 0.4729, 0.6755, 0.424], ["S", "2i", 0.1777, 0.3749, 0.5245], ["Br", "2i", 0.0768, 0.1666, 0.9097]], "relaxed_in": "r²SCAN+rVV10", "starting_structure": "a measured one from the Crystallography Open Database"}, "ground_state": {"method": "r²SCAN+rVV10", "program": "dft", "energy_above_hull_meV_per_atom": 212, "magnetic_order": "none"}, "notes_on_the_results": {"notes": ["Electrons, whose edge lies at the zone-boundary point k = (0.5, −0.5, 0): 8.80 mₑ at 5° from [111], 22.0 at 8° from b and 87 at 29° from a, with a harmonic mean of 17.6. Their density-of-states mass, with all bands and valleys, is 11.3 mₑ. At the edge's own wavevector, the next band lies 0.22 eV higher. Among the states within 0.1 eV of the edge, that vertical distance falls to about 0.02 eV.", "HSE06 puts the valence top at zone-boundary point k = (0.5, −0.5, 0.5), so the holes' masses may differ from these.", "The remaining notes are on the crystal's structure and ground state.", "Its volume ends 6% smaller than in the measured structure from which it began. The calculation leaves out thermal and zero-point expansion."], "on_the_method": {"known_error": "We have no test on crystals of molecules or on bands as narrow as its electrons' and holes', whose masses depend strongly on the functional, and whose real carriers often hop as small polarons."}}, "run_times": {"this_property": ["r²SCAN+rVV10 single point with band energies, 6 runs (64 atoms, 18 k-points): from 8 s (bands at 2 k-points) to 67 s (bands at 300 k-points) on 16 vCPUs, summing to 3.9 min.", "BoltzTraP2, band interpolation and Boltzmann transport (64 atoms, 7 bands, 504 irreducible k-points): 5 s on 4 vCPUs (AMD EPYC).", "Together these used 62 vCPU-minutes."]}}